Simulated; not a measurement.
{"formula": "ZrTi3As2P2", "space_group": "P3m1", "property": "plasma frequency and Fermi velocity", "method": {"name": "r²SCAN", "program": "The DFT code and BoltzTraP2 26.3.1", "known_error": "In our tests on 28 metals, its plasma frequencies missed the measured ones by 13% in the median and were mostly too high, most of all in the magnets Fe and FeSn, at 1.7 and 2.6 times the measured."}, "notes": ["BoltzTraP2 interpolated the bands from 1171 irreducible k-points. The sums over the Fermi surface are at 300 K, without spin–orbit coupling. The plasma frequency is Drude's, unscreened. All electrons are taken to have one mean free path λ, which isn't calculated. Correlations that make electrons heavier are left out."], "structure": {"cell": {"a": 3.609, "c": 12.084}, "sites": [["Zr", "1a", 0, 0, 0], ["Ti", "1a", 0, 0, 0.2836], ["Ti", "1b", "1/3", "2/3", 0.4994], ["Ti", "1b", "1/3", "2/3", 0.7694], ["As", "1a", 0, 0, 0.6341], ["As", "1b", "1/3", "2/3", 0.1497], ["P", "1c", "2/3", "1/3", 0.3916], ["P", "1c", "2/3", "1/3", 0.8748]], "relaxed_in": "r²SCAN", "starting_structure": "a calculated one from the Open Quantum Materials Database"}, "values": {"plasma_frequency_eV": 2.6, "rms_fermi_velocity_1e5_m_per_s": 3.49, "resistivity_times_mean_free_path_1e-16_ohm_m2": 27.3, "lowest_plasma_frequency_eV": 1.95, "highest_plasma_frequency_eV": 2.86, "resistivity_times_mean_free_path_along_best_axis_1e-16_ohm_m2": 23.3, "resistivity_times_mean_free_path_along_worst_axis_1e-16_ohm_m2": 41.9}, "ground_state": {"method": "r²SCAN", "program": "dft", "energy_above_hull_meV_per_atom": 12, "magnetic_order": "none"}, "notes_on_the_results": {"notes": ["The plasma frequency is 2.86 eV in the ab plane and 1.95 along c, with a root mean square of 2.60. On their own k-mesh, these sums have 0.36 states per eV and atom at the Fermi level.", "The resistivity times λ is 23.3 × 10⁻¹⁶ Ω m² in the ab plane and 41.9 along c, with a harmonic mean of 27.3."]}, "run_times": {"this_property": ["r²SCAN single point with band energies (8 atoms, 450 k-points, bands at 77 k-points): 18 s on 4 vCPUs (AMD EPYC).", "r²SCAN single point with band energies, 6 runs (8 atoms, 450 k-points): from 14 s (bands at 320 k-points) to 29 s (bands at 1,171 k-points) on 16 vCPUs (AMD EPYC), summing to 1.8 min.", "BoltzTraP2, band interpolation and Boltzmann transport, 4 runs (8 atoms, 7 bands): from 3 s (182 irreducible k-points) to 9 s (1,171 irreducible k-points) on 4 vCPUs (AMD EPYC), summing to 20 s.", "Together these used 32 vCPU-minutes."]}}